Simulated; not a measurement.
{"formula": "Cu3V2F12·12H2O", "space_group": "P-1", "property": "band gap and magnetic moments under pressure", "method": {"name": "r²SCAN+U (U = 1 eV on V), from cells of slightly less and more volume with the shape and atoms relaxed, at 0 K", "program": "dft", "known_error": "In our tests of r²SCAN on nine mostly stiff crystals without moments, the gap's dE/d ln V was on average 1.0 eV from the measured one and its dE/dP 7 meV per GPa, though a soft crystal's error per GPa can be many times that, and those tests say nothing of a magnet's slopes."}, "notes": ["The remaining notes are on the crystal's structure and ground state.", "r²SCAN+U can choose the wrong magnetic order, or give one to a crystal that really has none."], "caution": "Some of these results are doubtful; see the notes after them.", "values": {"gap_slope_with_pressure_meV_per_GPa": null, "gap_slope_with_log_volume_eV": null, "least_direct_gap_slope_with_log_volume_eV": null, "log_moment_slope_with_log_volume": null, "hydrostatic_bulk_modulus_GPa": null}, "structure": {"cell": {"a": 7.455, "b": 7.535, "c": 8.069, "alpha": 88.41, "beta": 90, "gamma": 86.58}, "sites": [["Cu", "1a", 0, 0, 0], ["Cu", "1e", 0.5, 0.5, 0], ["Cu", "1f", 0.5, 0, 0.5], ["V", "1d", 0.5, 0, 0], ["V", "1g", 0, 0.5, 0.5], ["O", "2i", 0.0105, 0.7586, 0.9083], ["O", "2i", 0.096, 0.923, 0.2155], ["O", "2i", 0.2546, 0.0194, 0.5805], ["O", "2i", 0.262, 0.466, 0.8989], ["O", "2i", 0.4037, 0.4252, 0.216], ["O", "2i", 0.4669, 0.7492, 0.4508], ["H", "2i", -0.0047, 0.7593, 0.787], ["H", "2i", 0.1027, 0.794, 0.2401], ["H", "2i", 0.1118, 0.674, 0.9336], ["H", "2i", 0.1706, 0.1043, 0.5207], ["H", "2i", 0.2181, 0.9646, 0.2273], ["H", "2i", 0.221, 0.3484, 0.9265], ["H", "2i", 0.2514, 0.0493, 0.6986], ["H", "2i", 0.2658, 0.4741, 0.7756], ["H", "2i", 0.2864, 0.4841, 0.2416], ["H", "2i", 0.3781, 0.6838, 0.5123], ["H", "2i", 0.392, 0.2953, 0.223], ["H", "2i", 0.4266, 0.333, 0.5569], ["F", "2i", 0.0477, 0.2654, 0.4188], ["F", "2i", 0.0848, 0.5892, 0.2896], ["F", "2i", 0.2542, 0.4947, 0.5835], ["F", "2i", 0.2786, 0.0953, 0.8948], ["F", "2i", 0.3958, 0.7787, 0.0301], ["F", "2i", 0.4011, 0.0776, 0.2217]], "relaxed_in": "r²SCAN+U (U = 1 eV on V)", "starting_structure": "a measured one from the Crystallography Open Database"}, "ground_state": {"method": "r²SCAN+U", "program": "dft", "energy_above_hull_meV_per_atom": 0, "band_gap_eV": 0.53, "magnetic_order": "ferrimagnetic", "kind_of_order_is_decided_in_this_method": false}, "notes_on_the_results": {"notes": ["Under pressure the structure rearranges, with atoms moving by up to 0.24 Å, so the numbers that follow may be far off, and don't count as results. With 2% less and more volume (steps of 0.02 in ln V), and the shape and atoms relaxed, in the same magnetic order, the pressure changes by +0.62 and −0.66 GPa, which is a bulk modulus of 31.9 GPa. Each 1% of volume changes a by 0.38%, b by 0.13% and c by 0.50%, and the angles too. The r²SCAN+U gap changes by −7 meV when squeezed and by −39 meV when stretched. Those make no single slope. The squeezed side alone gives a dE/d ln V of 0.35 eV and the stretched side −1.97, and neither counts as a result. The least direct gap changes by −8 meV when squeezed and by −40 meV when stretched. Those make no single slope. The squeezed side alone gives a dE/d ln V of 0.38 eV and the stretched side −2.01, and neither counts as a result. The integral of the spin density's size, which is 0.14 μB per atom, changes by −0.14% when squeezed and by +0.02% when stretched, so d ln m/d ln V is 0.04. The net moment doesn't change.", "The remaining notes are on the crystal's structure and ground state.", "The magnetic order is undecided, since the lowest states are too close to rank with confidence.", "The crystal has moments on Cu, which has no U, and in our tests on such compounds the gap in r²SCAN+U was typically a third of HSE06's."]}, "run_times": {"this_property": ["r²SCAN+U relaxation in a fixed cell, 11 runs (53 atoms, 90 k-points, spin-polarised): from 2.3 min (4 steps) to 5.6 min (6 steps) on 16 vCPUs (AMD EPYC), summing to 43 min.", "r²SCAN+U single point with band energies, 3 runs (53 atoms, 90 k-points, bands at 51 k-points, spin-polarised): 75 to 99 s each on 16 vCPUs (AMD EPYC), summing to 4.2 min.", "Together these used 13 vCPU-hours."]}}